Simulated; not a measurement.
{"formula": "Sc3RuZn8", "space_group": "R3m", "property": "orbital make-up of the electronic states", "method": {"name": "r²SCAN, with Löwdin's projections of the states", "program": "our DFT code", "known_error": "In our tests on 61 crystals, our DFT code and VASP agreed within 0.05 eV on a centre and 1 point on a share nine times in ten, but another choice of orbitals often changes a share by 10 to 60% of itself, and typically moves a centre by 0.1 eV, or by 0.3 for an early metal's d and 0.7 for a metal's p."}, "notes": ["Our DFT code projects the states on free atoms' orbitals, made orthogonal by Löwdin's method, and our own script averages over energy, so counts and shares are approximate.", "A shell's centre is the mean energy of the middle 80% of its filled states, over all its element's atoms, and its marks are the means around their 10% and 90% points. Its count includes its share of the bonds, so a formally empty shell has one too.", "In our tests against measurement (in arXiv:1505.05245 and arXiv:2007.11150), r²SCAN put the d states of Zn and Cd 1.6 to 3.2 eV too high.", "Energies are from the Fermi level, and states are counted down to −12 eV, or −17 for Sc 3d and Zn 3d. A shell may have gaps between its marks, so its centre is a mean and needn't be a level. Weight in a distant band can pull a mark far out, and the centre too.", "Densities of states are of both spins, and are converged to about 5%, except beside narrow peaks and in dips. Those at the Fermi level are averaged over about 0.1 eV, so beside a steep edge they take in its tail.", "The rest of the states lies in shells that aren't named, such as most elements' outer s, or in no orbital, as between the atoms. Most metals' empty p shells aren't projected on, so their neighbours' counts and shares take in part of that weight.", "The d shell of Sc is wide enough to take in part of the neighbours' states, so its weight in the filled states and at the Fermi level can be too high."], "values": {"filled_shells": {"Sc 3d": {"electrons_per_atom": 2.2, "centre_eV": -1.6, "lower_mark_eV": -5.6, "upper_mark_eV": -0.2}, "Ru 4d": {"electrons_per_atom": 7.8, "centre_eV": -1.64, "lower_mark_eV": -3.4, "upper_mark_eV": -0.7}, "Zn 3d": {"electrons_per_atom": 9.9, "centre_eV": -7.54, "lower_mark_eV": -8.2, "upper_mark_eV": -7.0}}, "states_at_the_fermi_level_per_eV_per_atom": 0.45, "mean_states_per_eV_per_atom_in_ranges_from_the_fermi_level": {"−1.5 to 0 eV": 0.64, "−0.3 to 0 eV": 0.48, "0 to 0.3 eV": 0.42, "0 to 1.5 eV": 0.44}, "shares_at_the_fermi_level_percent": {"Sc 3d": 53, "Ru 4d": 10, "Zn 3d": 2, "the rest": 35}, "states_at_the_fermi_level_per_eV_per_atom_of_its_element": {"Sc 3d": 0.96, "Ru 4d": 0.56, "Zn 3d": 0.011}}, "structure": {"cell": {"a": 5.059, "c": 25.149}, "sites": [["Sc", "3a", 0, 0, 0], ["Sc", "3a", 0, 0, 0.1261], ["Sc", "3a", 0, 0, 0.516], ["Ru", "3a", 0, 0, 0.6248], ["Zn", "3a", 0, 0, 0.3163], ["Zn", "3a", 0, 0, 0.8172], ["Zn", "9b", 0.167, 0.833, 0.9024], ["Zn", "9b", 0.1687, 0.8313, 0.3974]], "relaxed_in": "r²SCAN", "starting_structure": "a calculated one from the Alexandria database"}, "ground_state": {"method": "r²SCAN", "program": "our DFT code", "energy_above_hull_meV_per_atom": 28, "magnetic_order": "none"}, "notes_on_the_results": {"notes": ["Within 1.5 eV of the Fermi level the density of states, per eV and atom and averaged over about 0.1 eV, is highest (0.86) at −1.25 eV. It stays above half of that from −1.98 to +0.13 eV, which reaches beyond those 1.5 eV. Within 1.5 eV of the Fermi level it is lowest (0.088) at +1.20 eV."]}, "run_times": {"this_property": ["Our DFT code, r²SCAN single point with density of states (12 atoms, 8×8×8 k-mesh, 15×15×15 k-mesh for the density of states): 65 s on 16 vCPUs (AMD EPYC)."]}}